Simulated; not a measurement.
{"formula": "Zn2In2F7", "space_group": "C2/m", "property": "optical response and colour of a metal", "method": {"name": "r²SCAN", "program": "dft", "known_error": "In our tests on 21 metals, its reflectance near 633 nm missed the measured one by 4 percentage points in the median, but by 19 to 28 in copper, TiN and AuAl₂, and in an earlier test by 38 in VN."}, "notes": ["The spectrum is that of independent particles, without local fields or spin–orbit coupling. The free electrons' damping isn't calculated, but taken as 0.1 eV. The transitions between bands are smeared by 0.1 eV, and their lifetimes, which would smooth peaks and dips, are left out.", "A reflectance is a flat surface's at normal incidence, and the colour is that of its mirror reflection in daylight. They and ε are means over polarisations. The film is free-standing and has that mean ε, and the sunlight is AM1.5G. The sphere is far smaller than the wavelength, and a value for a range is a mean over photon energy. The dip is the lowest clear local minimum from 390 to 750 nm, and its place is only rough.", "The lowest plasmon is taken as the first energy at which ε₁ rises through zero with an ε₂ under 2, or under 5 if that zero is sharp. The strongest peak of energy loss can lie far higher."], "caution": "Some of these results are doubtful; see the notes after them.", "structure": {"cell": {"a": 8.366, "b": 6.59, "c": 5.37, "beta": 92.4}, "sites": [["Zn", "4i", 0.2408, 0, 0.5286], ["In", "4g", 0, 0.2255, 0], ["F", "2c", 0, 0, 0.5], ["F", "4i", 0.4331, 0, 0.7653], ["F", "8j", 0.217, 0.284, 0.7287]], "relaxed_in": "r²SCAN", "starting_structure": "a calculated one from the Alexandria database"}, "values": {"unscreened_plasma_energy_of_free_electrons_eV": 2.16, "least_unscreened_plasma_energy_over_polarisations_eV": 0.63, "polarisation_of_plasmon_and_onset": "in the direction in which the crystal conducts best", "lowest_plasmon_eV": 1.8, "interband_onset_eV": 2.74, "width_of_clear_window_above_plasmon_eV": 0.94, "reflectance_percent": {"450 nm": 13, "550 nm": 8, "633 nm": 8, "650 nm": 9}, "permittivity_at_633_nm": {"ε1": 2.9, "ε2": 0.31}, "dip_in_reflectance": {"wavelength_nm": 610, "reflectance_percent": 8}, "interband_ε2": {"0.5 eV": 0.0, "0.75 eV": 0.0, "1 eV": 0.0, "1.25 eV": 0.0, "1.5 eV": 0.0, "2 eV": 0.27, "3 eV": 1.7, "5 eV": 3.1}, "colour_CIELAB": {"L*": 35, "a*": 3, "b*": -11, "C*": 11}, "sunlight_absorbed_by_an_opaque_piece_percent": 77, "daylight_through_a_10_nm_film_percent": 94, "width_of_hyperbolic_range_eV": 1.38, "absorption_of_a_small_sphere_in_water_um2_per_um3": {"400 to 700 nm": 3.6, "700 to 1350 nm": 15}, "mean_interband_ε2_from_800_to_2500_nm": 0.0}, "ground_state": {"method": "r²SCAN", "program": "dft", "energy_above_hull_meV_per_atom": 102, "magnetic_order": "none"}, "notes_on_the_results": {"notes": ["The free electrons' plasma energy is 2.16 eV (3.6 along b, 0.7 at 7° from a and 0.6 nearly perpendicular to the ab plane). The plasmon is given for light polarised in the direction in which the crystal conducts best. With the transitions between bands, the lowest plasmon lies at 1.80 eV, where that polarisation's ε₁ rises through zero and ε₂, with the free electrons' part, is 0.27.", "Up to 8 eV, the mean ε₂ of the transitions between bands has local peaks of 2.4 at 3.4 eV and 3.3 at 5.1 eV. For light polarised in the direction in which the crystal conducts best, the ε₂ of the transitions between bands first reaches 1 at 2.74 eV. It stays under 1 from the plasmon up to 2.74 eV, which is a clear window of 0.94 eV.", "At 633 nm, by axis, ε is 0.70 + 0.26i along b, 3.8 + 0.30i nearly perpendicular to the ab plane and 4.2 + 0.36i at 4° from a. Depending on the polarisation, the reflectance runs from 1 to 12%, a contrast of 11 points.", "Between 0.5 and 5 eV, a small sphere of it in water absorbs with its most prominent peak at 1.34 eV, where its cross-section for each volume is 88 μm² per μm³ and ε is −3.5 + 0.54i for the polarisation that absorbs most. The sphere's plasmon needs ε₁ near −3.5 and a small ε₂.", "From 0.37 eV to 1.75 eV the crystal is hyperbolic: ε₁ is negative for one polarisation and positive for another, and in both larger in size than ε₂. The loss matters least at 1.08 eV, where ε is −7.4 + 1.0i along b and 3.3 + 0.03i at 33° from c. Its lower end is set by the positive ε₁, and just beyond it ε is 0.66 + 0.80i nearly perpendicular to the ab plane. Its upper end is set by the negative ε₁, and just beyond it ε is −0.23 + 0.27i along b.", "Its free electrons move almost only along one direction. Such a metal often opens a gap by a Peierls distortion, which needs a larger cell or less symmetry than the relaxation allows.", "The remaining notes are on the crystal's structure and ground state.", "In our runs, under 1% of the halogen-rich crystals that began from a measured structure were metals without moments. So the real crystal may distort, split its valences or take moments, and have a gap, though HSE06 seldom opened one in such a metal's own structure."]}, "run_times": {"this_property": ["r²SCAN single point with independent-particle optics (11 atoms, 392 k-points, 196-point k-mesh for the optics, 97 bands, k·p interpolation between the k-points): 21 s on 16 vCPUs (AMD EPYC)."]}}